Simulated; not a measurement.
{"formula": "Li2MnPuSe4", "space_group": "P2/m", "property": "plasma frequency and Fermi velocity", "method": {"name": "r²SCAN", "program": "The DFT code and BoltzTraP2 26.3.1", "known_error": "In our tests on 28 metals, its plasma frequencies missed the measured ones by 13% in the median and were mostly too high, most of all in the magnets Fe and FeSn, at 1.7 and 2.6 times the measured."}, "notes": ["BoltzTraP2 interpolated the bands from 896 irreducible k-points. The sums over the Fermi surface are at 300 K, without spin–orbit coupling. The plasma frequency is Drude's, unscreened. All electrons are taken to have one mean free path λ, which isn't calculated. Correlations that make electrons heavier are left out.", "In reality an actinide's 5f bands are much changed by spin–orbit coupling and by correlation, which are left out, so these figures are only a rough guide wherever those bands reach the Fermi level.", "These are the figures of the magnetic order that is given, and can change much with that order.", "The remaining notes are on the crystal's structure and ground state.", "A partly filled 5f shell has several states in r²SCAN, and a calculation can end in one that is up to 0.1 eV per atom above the lowest, with another gap and another ranking of the magnetic orders.", "r²SCAN puts the filled 5f levels of plutonium too high and the empty ones too low, which can close a gap, and then makes its magnetic order unreliable.", "Without a U, r²SCAN can turn an insulating sulfide or selenide with moments into a metal, as r²SCAN did GaV₄S₈ in our tests, though most such metals had no gap in HSE06 either.", "r²SCAN can give a metal moments that are too large, or that the real one lacks, and can choose the wrong order."], "caution": "The crystal's structure or ground state is in some doubt; see the notes after the results.", "structure": {"cell": {"a": 6.757, "b": 4.012, "c": 6.798, "beta": 109.1}, "sites": [["Li", "1a", 0, 0, 0], ["Li", "1e", 0.5, 0.5, 0], ["Mn", "1f", 0, 0.5, 0.5], ["Pu", "1g", 0.5, 0, 0.5], ["Se", "2m", 0.2346, 0, 0.7406], ["Se", "2n", 0.2416, 0.5, 0.2475]], "relaxed_in": "r²SCAN", "starting_structure": "a calculated one from the Alexandria database"}, "values": {"plasma_frequency_eV": 1.15, "rms_fermi_velocity_1e5_m_per_s": 1.71, "resistivity_times_mean_free_path_1e-16_ohm_m2": 77.6, "lowest_plasma_frequency_eV": 0.87, "highest_plasma_frequency_eV": 1.43, "resistivity_times_mean_free_path_along_best_axis_1e-16_ohm_m2": 55.1, "resistivity_times_mean_free_path_along_worst_axis_1e-16_ohm_m2": 128, "spin_polarisation_of_current_percent": 100}, "ground_state": {"method": "r²SCAN", "program": "dft", "energy_above_hull_meV_per_atom": 21, "magnetic_order": "ferromagnetic"}, "notes_on_the_results": {"notes": ["The plasma frequency is 1.43 eV at 14° from [10−1], 1.08 along b and 0.87 at 14° from [101], with a root mean square of 1.15.", "The resistivity times λ is 55.1 × 10⁻¹⁶ Ω m² at 18° from a, 78.5 along b and 128 at 18° from the normal to the ab plane, with a harmonic mean of 77.6.", "The mean plasma frequency is 1.15 eV for the majority spin and 0.00 eV for the minority spin, which add in squares. In these sums the two spins have 0.38 and 0.00 states per eV and atom. With one relaxation time, the current's spin polarisation is 100%, in favour of the majority spin.", "The remaining notes are on the crystal's structure and ground state.", "The ground state's moments on plutonium are the spins alone, without the orbital moments that spin–orbit coupling brings. The real moments on plutonium, and their order, may be quite different, or they may vanish.", "Spin–orbit coupling takes the ground state's density of states at the Fermi level from 0.37 to 0.48 per eV per atom."]}, "run_times": {"this_property": ["r²SCAN single point with band energies, 6 runs (8 atoms, 576 k-points, spin-polarised): from 2.0 min (bands at 330 k-points) to 2.9 min (bands at 320 k-points) on 16 vCPUs (Intel Xeon), summing to 14 min.", "BoltzTraP2, band interpolation and Boltzmann transport, 3 runs (8 atoms): from 6 s (5 bands, 126 irreducible k-points) to 10 s (6 bands, 896 irreducible k-points) on 4 vCPUs (Intel Xeon), summing to 22 s.", "Together these used 3.9 vCPU-hours."]}}